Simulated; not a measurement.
{"formula": "RaVOF4", "space_group": "Fdd2", "property": "relaxed structure and formation energy", "method": {"name": "r²SCAN+U (U = 1 eV on V)", "program": "dft", "known_error": "On oxides and halides with a U in our tests, it missed measured formation enthalpies by 0.03 eV per atom and volumes by 1% on average."}, "notes": ["DFT took every step of the relaxation. No distortion of lower symmetry was looked for, except any that an order of spins or orbitals brings, so the crystal may be unstable against one.", "The values with spin–orbit coupling rest on a further run, with no atom moved and the spins started along c. All the others leave it out.", "The hull is built from a list of measured and predicted phases of these elements, in the same method. Most of those were relaxed by a learned potential and then loosely by DFT, which in a few left the potential's cell as it was.", "The energies of the metals with a U, and of O₂, F₂ and Cl₂, each have a shift that is fitted to measured formation enthalpies.", "In our tests on fluorides of Cr and Co, the method favoured the metal's higher valence by about 0.2 eV per metal atom, which bears on the energy above the hull.", "A label such as F1 counts that element's sites, in the structure's order.", "The formation energy is relative to bcc Ra, V's fitted energy, O₂'s fitted energy and F₂'s fitted energy.", "Our list of phases has no other structure of this formula, so none was compared.", "Nearly all the compounds of Ra from which the hull is built are copies of like elements' compounds, so a missing competing phase is likelier than usual.", "Radium has no stable isotope, so this crystal is radioactive.", "In our tests on five chlorides and bromides, the gap in r²SCAN with a U was up to 1.5 eV too narrow. We have tested no fluoride, whose gap may be several eV too narrow.", "r²SCAN+U can choose the wrong magnetic order, or give one to a crystal that really has none.", "A U can give moments to a compound with one d electron that really has none, as it does the metal SrVO₃, and VO₂, whose ions really pair."], "caution": "Some of these results are doubtful; see the notes after them.", "structure": {"cell": {"a": 7.987, "b": 28.087, "c": 7.503}, "sites": [["Ra", "16b", 0.0114, 0.1957, 0], ["V", "16b", -0.003, 0.1726, 0.5077], ["O", "16b", 0.0958, 0.4548, 0.8163], ["F", "16b", 0.0231, 0.1209, 0.6849], ["F", "16b", 0.0974, 0.2841, 0.8388], ["F", "16b", 0.0835, 0.1374, 0.3121], ["F", "16b", 0.0858, 0.0503, 0.9201]], "relaxed_in": "r²SCAN+U (U = 1 eV on V)", "before_relaxation": {"source": "a guess, made by putting other elements into another crystal's structure, with its cell estimated from like compounds, by learned potentials and a fit to DFT's volumes", "space_group": "Fdd2", "cell": {"a": 7.881, "b": 27.696, "c": 7.392}, "sites": [["Ra", "16b", 0.0163, 0.1952, 0], ["V", "16b", 0.004, 0.1724, 0.5024], ["O", "16b", 0.0811, 0.452, 0.8225], ["F", "16b", 0.0213, 0.1168, 0.6703], ["F", "16b", 0.0763, 0.2796, 0.8357], ["F", "16b", 0.0884, 0.1375, 0.299], ["F", "16b", 0.0929, 0.0504, 0.9196]]}}, "values": {"formation_energy_eV_per_atom": -3.47, "energy_above_hull_meV_per_atom": 0, "band_gap_eV": 2.33, "gap_is_direct": false, "least_direct_gap_eV": 2.35, "density_g_per_cm3": 5.82, "volume_Å3_per_atom": 15.03, "magnetic_order": "ferromagnetic", "kind_of_order_is_decided_in_this_method": false, "net_moment_μB_per_formula_unit": 1.0, "formation_energy_with_spin_orbit_eV_per_atom": -3.467, "band_gap_with_spin_orbit_eV": 2.33, "dimensions_of_bonding": 3, "is_polar": true, "nearest_neighbours_Å": {"V–O": 1.61, "V–F": 1.9, "Ra–F": 2.75}, "neighbours": {"Ra": "10 F at 2.75 to 3.43 Å and 2 O at 2.91 and 3.13 Å [1 more O at 3.46 Å]", "V": "1 O at 1.61 Å and 5 F (4 at 1.90 to 1.98 and 1 at 2.23 Å) [VOF₅ octahedron, uneven bonds, angles 79 to 103°]", "O": "1 V at 1.61 Å and 2 Ra at 2.91 and 3.13 Å", "F1": "2 V at 1.98 and 2.23 Å (131° apart) and 2 Ra at 2.85 and 3.16 Å", "F2": "1 V at 1.91 Å and 3 Ra (1 at 2.75, 1 at 2.85 and 1 at 3.40 Å)", "F3 and F4": "1 V at 1.90 to 1.93 Å and 2 Ra at 2.77 to 2.92 Å"}, "shortest_distances_of_other_pairs_Å": {"Ra–V": 3.7, "V–V": 3.83}, "lowest_mixture_of_other_formulas": [{"formula": "RaVF6", "space_group": "R-3m", "share_of_atoms": 0.429, "formation_energy_eV_per_atom": -3.544, "structure_is_by_analogy": true}, {"formula": "RaVF5", "space_group": "P2_12_12_1", "share_of_atoms": 0.25, "formation_energy_eV_per_atom": -3.658, "structure_is_by_analogy": true}, {"formula": "RaV3O8", "space_group": "P2_1/m", "share_of_atoms": 0.214, "formation_energy_eV_per_atom": -2.657, "structure_is_by_analogy": true}, {"formula": "RaF2", "space_group": "Fm-3m", "share_of_atoms": 0.107, "formation_energy_eV_per_atom": -4.086}], "energy_above_that_mixture_meV_per_atom": -29}, "notes_on_the_results": {"notes": ["Another state ties with parallel spins, which are shown by convention.", "The lowest orders that were compared lie within 1 meV per magnetic atom of each other, so in this method the crystal would order only below about 10 K, if at all, unless other pairs of spins couple more strongly.", "Through its 2 O and 10 F, Ra shares faces with 1 Ra and 2 V, edges with 5 Ra and 3 V, and corners with 4 Ra and 2 V. Through its 1 O and 5 F, V shares faces with 2 Ra, edges with 3 Ra, and corners with 2 Ra and 2 V (V–F–V 131°).", "The relaxed crystal is itself among the listed phases, one built by analogy with a form of BaVOF₄.", "The magnetic order is undecided, since the lowest states are too close to rank with confidence.", "Occupations of the d shells' natural orbitals, out of 1 for each spin, with U = 1 eV on V: V, majority 0.99, 0.36, 0.28 × 2, 0.21 and minority 0.31, 0.22 × 2, 0.20, 0.08.", "The electrons with a U may settle in several states, and this is the lowest that a search found in this cell.", "The band gap is indirect, from the zone-boundary point k = (0.5, 0.5, 0.5) to Γ. Both edges of the gap belong to the majority spin. The least direct gap within one spin lies at the zone-boundary point k = (0.5, 0.5, 0.5). Here k is in the reciprocal axes of the conventional cell."]}, "run_times": {"relaxation_and_ground_state": ["r²SCAN+U single point, 7 runs (28 atoms): from 54 s (15 k-points, spin-polarised, light settings) to 2.3 min (25 k-points, spin-polarised) on 4 vCPUs (Intel Xeon), summing to 13 min.", "r²SCAN+U single point, 13 runs (spin-polarised): from 14 s (28 atoms, 25 k-points, light settings) to 3.9 min (28 atoms, 96 k-points) on 16 vCPUs, summing to 19 min.", "r²SCAN+U search for the lowest filling of the orbitals, 2 runs (28 atoms, 9 k-points, spin-polarised, light settings): 44 s to 2.5 min each on 4 vCPUs (Intel Xeon).", "r²SCAN+U relaxation (28 atoms, 25 k-points, spin-polarised, 9 steps): 2.0 min on 16 vCPUs (AMD EPYC).", "r²SCAN+U single point with band energies, 3 runs (28 atoms, spin-polarised): from 31 s (25 k-points, bands at 18 k-points) to 4.8 min (96 k-points, bands at 41 k-points) on 16 vCPUs, summing to 8.7 min.", "r²SCAN+U+SOC single point with band energies (28 atoms, 25 k-points, bands at 18 k-points): 2.5 min on 16 vCPUs (AMD EPYC).", "Together these used 9.6 vCPU-hours."]}}